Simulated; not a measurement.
{"formula": "Tl2AlCr2Se6", "space_group": "C2/m", "property": "relaxed structure and formation energy", "method": {"name": "r²SCAN", "program": "our DFT code", "known_error": "On magnetic metals in our tests, it missed measured formation enthalpies by 0.08 eV per atom and volumes by 2% on average. Its competing phases and elements may have used any of our builds. Put on one zero, their energies agreed within 0.13 meV per atom in nine of ten, but about one magnetic run in fifty ended in another state."}, "notes": ["A learned potential took the relaxation's first steps, and DFT finished it. No distortion of lower symmetry was looked for, except any that an order of spins or orbitals brings, so the crystal may be unstable against one.", "The values with spin–orbit coupling rest on a further run, with no atom moved and the spins started along c. All the others leave it out. In our tests on six compounds, our DFT code and VASP differed by 0.01 eV per atom on average in the coupling's effect on the formation energy.", "The hull is built from a list of measured and predicted phases of these elements, in the same method. Most of those were relaxed by a learned potential and then loosely by DFT, which in a few left the potential's cell as it was.", "In our tests the cohesive energies of 22 transition metals missed by 0.4 eV per atom on average, and a compound carries its elements' errors in proportion.", "Without spin–orbit coupling, which lowers free atoms of Tl, Pb, Bi and Po, the cohesive energy is too high.", "The states at the Fermi level are averaged over about 0.1 eV.", "A label such as Se1 counts that element's sites, in the structure's order.", "Our list of phases has no other structure of this formula, so none was compared.", "Without a U, r²SCAN can turn an insulating sulfide or selenide with moments into a metal, as r²SCAN did GaV₄S₈ in our tests, though most such metals had no gap in HSE06 either.", "r²SCAN can give a metal moments that are too large, or that the real one lacks, and can choose the wrong order."], "values": {"formation_energy_eV_per_atom": -0.747, "energy_above_hull_meV_per_atom": 44, "cohesive_energy_eV_per_atom": 3.46, "band_gap_eV": 0.0, "states_at_fermi_level_per_eV_per_atom": 0.28, "unenhanced_sommerfeld_coefficient_mJ_per_K2_per_mol_of_atoms": 0.66, "density_g_per_cm3": 6.24, "volume_Å3_per_atom": 24.51, "magnetic_order": "ferromagnetic", "kind_of_order_is_decided_in_this_method": true, "net_moment_μB_per_formula_unit": 5.54, "formation_energy_with_spin_orbit_eV_per_atom": -0.723, "band_gap_with_spin_orbit_eV": 0.0, "states_at_fermi_level_with_spin_orbit_per_eV_per_atom": 0.28, "dimensions_of_bonding": 3, "is_polar": false, "nearest_neighbours_Å": {"Cr–Se": 2.53, "Al–Se": 2.54, "Tl–Se": 3.18}, "neighbours": {"Tl": "6 Se (2 at 3.18 and 4 at 3.19 Å) and 3 Tl (1 at 3.71 and 2 at 3.76 Å)", "Al": "6 Se (2 at 2.54 and 4 at 2.57 Å) [AlSe₆ octahedron, angles 85 to 95°]", "Cr": "6 Se (2 at 2.53, 2 at 2.55 and 2 at 2.57 Å) [CrSe₆ octahedron, angles 83 to 95°]", "Se1": "1 Al at 2.54 Å, 2 Cr at 2.57 Å and 2 Tl at 3.19 Å", "Se2": "2 Cr at 2.53 and 2.55 Å, 1 Al at 2.57 Å and 2 Tl at 3.18 and 3.19 Å"}, "shortest_distances_of_other_pairs_Å": {"Cr–Cr": 3.7, "Al–Cr": 3.72}, "lowest_mixture_of_other_formulas": [{"formula": "TlCr3Se5", "space_group": "C2/m", "share_of_atoms": 0.545, "formation_energy_eV_per_atom": -0.808, "structure_is_from": "the Materials Project"}, {"formula": "TlAlSe2", "space_group": "C2/c", "share_of_atoms": 0.364, "formation_energy_eV_per_atom": -0.898, "structure_is_from": "the Materials Project"}, {"formula": "TlSe", "space_group": "I4/mcm", "share_of_atoms": 0.061, "formation_energy_eV_per_atom": -0.377, "structure_is_from": "the Materials Project"}, {"formula": "Se", "share_of_atoms": 0.03}], "energy_above_that_mixture_meV_per_atom": 44}, "structure": {"cell": {"a": 6.458, "b": 11.287, "c": 7.717, "beta": 106.57}, "sites": [["Tl", "4g", 0, 0.1645, 0], ["Al", "2c", 0, 0, 0.5], ["Cr", "4h", 0, 0.3296, 0.5], ["Se", "4i", 0.2727, 0, 0.3198], ["Se", "8j", 0.2304, 0.1672, 0.685]], "relaxed_in": "r²SCAN", "before_relaxation": {"source": "a calculated one from the Alexandria database", "space_group": "C2/m", "cell": {"a": 6.453, "b": 11.267, "c": 7.846, "beta": 106.07}, "sites": [["Tl", "4g", 0, 0.1631, 0], ["Al", "2c", 0, 0, 0.5], ["Cr", "4h", 0, 0.3283, 0.5], ["Se", "4i", 0.2758, 0, 0.3227], ["Se", "8j", 0.2312, 0.1681, 0.6837]]}}, "notes_on_the_results": {"notes": ["Through its 6 Se, Tl shares edges with 3 Tl, 2 Al and 4 Cr, and corners with 2 Al and 4 Cr. Through its 6 Se, Al shares edges with 4 Tl and 6 Cr, and corners with 4 Tl. Through its 6 Se, Cr shares edges with 4 Tl, 3 Al and 3 Cr, and corners with 4 Tl.", "The formation energy is relative to hcp Tl, fcc Al, antiferromagnetic bcc Cr and trigonal Se.", "Its Fermi level lies about 0.8 eV below a gap of about 0.3 eV, with 1 hole between them for every 11 atoms."]}, "run_times": {"relaxation_and_ground_state": ["The learned potential PET-OMat, first guess at the structure, which DFT may not use (11 atoms): 10 s on 4 vCPUs (AMD EPYC).", "Our DFT code, r²SCAN single point, 2 runs (11 atoms): 10 s (40 k-points, spin-polarised) and 24 s (180 k-points, light settings) on 4 vCPUs.", "Our DFT code, r²SCAN single point, 14 runs (spin-polarised, light settings): from 13 s (22 atoms, 96 k-points) to 66 s (44 atoms, 60 k-points) on 16 vCPUs, summing to 5.8 min.", "Our DFT code, r²SCAN relaxation, 3 runs (spin-polarised): from 34 s (11 atoms, 180 k-points, 6 steps) to 67 s (22 atoms, 192 k-points, 4 steps) on 16 vCPUs (Intel Xeon), summing to 2.2 min.", "Our DFT code, r²SCAN single point with band energies (11 atoms, 384 k-points, bands at 227 k-points, spin-polarised): 55 s on 16 vCPUs (Intel Xeon).", "Our DFT code, r²SCAN single point with density of states (11 atoms, 80 k-points, 640-point k-mesh for the density of states, spin-polarised): 29 s on 16 vCPUs (Intel Xeon).", "Our DFT code, r²SCAN+SOC single point with density of states (11 atoms, 80 k-points, 640-point k-mesh for the density of states): 95 s on 16 vCPUs (Intel Xeon).", "Together these used 3.0 vCPU-hours."]}}